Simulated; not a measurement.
{"formula": "NaCuF3", "space_group": "P2_1/c", "property": "relaxed structure and formation energy", "method": {"name": "r²SCAN", "program": "dft", "known_error": "On oxides and halides in our tests, it missed measured formation enthalpies by 0.07 eV per atom and volumes by 1% on average. Its competing phases and elements may have used one too. Put on one zero, their energies agreed within 0.13 meV per atom in nine of ten, but about one magnetic run in fifty ended in another state."}, "notes": ["The hull is built from a list of measured and predicted phases of these elements, in the same method. Most of those were relaxed by a learned potential and then loosely by DFT, which in a few left the potential's cell as it was.", "In our tests the cohesive energies of 22 transition metals missed by 0.4 eV per atom on average, and a compound carries its elements' errors in proportion.", "A label such as Cu1 counts that element's sites, in the structure's order.", "The formation energy is relative to bcc Na, fcc Cu and F₂ molecules.", "r²SCAN can choose the wrong magnetic order, or give one to a crystal that really has none."], "caution": "Some of these results are doubtful; see the notes after them.", "values": {"formation_energy_eV_per_atom": -2.315, "energy_above_hull_meV_per_atom": 0, "cohesive_energy_eV_per_atom": 3.84, "band_gap_eV": 0.98, "gap_is_direct": true, "least_direct_gap_eV": 0.98, "density_g_per_cm3": 4.1, "volume_Å3_per_atom": 11.64, "magnetic_order": "antiferromagnetic", "kind_of_order_is_decided_in_this_method": true, "net_moment_μB_per_formula_unit": 0.0, "dimensions_of_bonding": 3, "is_polar": false, "nearest_neighbours_Å": {"Cu–F": 1.86, "Na–F": 2.26}, "neighbours": {"Na": "8 F (7 at 2.26 to 2.63 and 1 at 3.03 Å) [1 more F at 3.20 Å]", "Cu1": "6 F (2 at 1.90, 2 at 1.92 and 2 at 2.30 Å) [CuF₆ octahedron, uneven bonds, angles 85 to 95°]", "Cu2": "6 F (2 at 1.86, 2 at 2.08 and 2 at 2.14 Å) [CuF₆ octahedron, uneven bonds]", "F1": "2 Cu at 1.92 and 2.08 Å (147° apart) and 3 Na (1 at 2.33, 1 at 2.56 and 1 at 2.63 Å)", "F2": "2 Cu at 1.90 and 2.14 Å and 3 Na (1 at 2.28, 1 at 2.42 and 1 at 3.03 Å)", "F3": "2 Cu at 1.86 and 2.30 Å and 2 Na at 2.26 and 2.32 Å"}, "shortest_distances_of_other_pairs_Å": {"Na–Cu": 3.07, "Na–Na": 3.67, "Cu–Cu": 3.83}, "lowest_mixture_of_other_formulas": [{"formula": "Na2CuF4", "space_group": "P2_1/c", "share_of_atoms": 0.56, "formation_energy_eV_per_atom": -2.513, "structure_is_from": "the Materials Project"}, {"formula": "NaCu3F7", "space_group": "C2/c", "share_of_atoms": 0.44, "formation_energy_eV_per_atom": -2.051, "structure_is_from": "the Materials Project"}], "energy_above_that_mixture_meV_per_atom": -5}, "structure": {"cell": {"a": 5.319, "b": 5.525, "c": 9.337, "beta": 121.98}, "sites": [["Na", "4e", 0.2164, 0.0626, 0.7388], ["Cu", "2a", 0, 0, 0], ["Cu", "2d", 0.5, 0, 0.5], ["F", "4e", 0.1378, 0.2098, 0.4502], ["F", "4e", 0.2183, 0.6898, 0.4321], ["F", "4e", 0.3873, 0.0421, 0.2755]], "relaxed_in": "r²SCAN", "before_relaxation": {"source": "a calculated one from the Materials Project", "space_group": "P2_1/c", "cell": {"a": 5.289, "b": 5.513, "c": 9.313, "beta": 122.39}, "sites": [["Na", "4e", 0.2189, 0.0651, 0.741], ["Cu", "2a", 0, 0, 0], ["Cu", "2d", 0.5, 0, 0.5], ["F", "4e", 0.1326, 0.2085, 0.4471], ["F", "4e", 0.2255, 0.6911, 0.4337], ["F", "4e", 0.3851, 0.0421, 0.2727]]}}, "notes_on_the_results": {"notes": ["DFT reaches this structure both by itself and after a learned potential has taken the relaxation's first steps. No distortion of lower symmetry was looked for, except any that an order of spins or orbitals brings, so the crystal may be unstable against one.", "In a separate calculation of its elastic constants at 0 K, a strain lowered the structure's energy, so it came out mechanically unstable. These values are for it undistorted.", "Through its 8 F, Na shares faces with 2 Cu, edges with 4 Na and 4 Cu, and corners with 6 Na and 2 Cu. Through its 6 F, each Cu shares faces with 2 Na, edges with 4 Na, and corners with 2 Na and 6 Cu (Cu–F–Cu 143 to 147°).", "Another structure of this formula, one from the Materials Project in space group P-1, lies 3 meV per atom below the crystal, which counts as a tie, and has nearly the same volume.", "The band gap is direct, at the zone-boundary point k = (0, 0, 0.5). The valence bands are as high at Γ, to within 0.01 eV. Here k is in the reciprocal axes of the conventional cell.", "Without a U, the gap in r²SCAN of a compound with moments on an open d shell can be several times too narrow."]}, "run_times": {"relaxation_and_ground_state": ["The learned potential PET-MAD, first guess at the structure, which DFT may not use (20 atoms): 11 s on 4 vCPUs (AMD EPYC).", "r²SCAN single point, 3 runs (20 atoms): from 10 s (90 k-points, light settings) to 26 s (40 k-points, spin-polarised) on 4 vCPUs (AMD EPYC), summing to 55 s.", "r²SCAN single point, 27 runs (spin-polarised): from 8 s (20 atoms, 96 k-points, light settings) to 34 s (40 atoms, 48 k-points, light settings) on 16 vCPUs (AMD EPYC), summing to 8.5 min.", "r²SCAN relaxation, 3 runs (20 atoms, spin-polarised): from 13 s (40 k-points, 5 steps) to 44 s (90 k-points, 9 steps) on 16 vCPUs (AMD EPYC), summing to 92 s.", "r²SCAN single point with band energies, 2 runs (20 atoms, 168 k-points, spin-polarised): 25 s (bands at 44 k-points) and 54 s (bands at 294 k-points) on 16 vCPUs (AMD EPYC).", "Together these used 3.1 vCPU-hours."]}}